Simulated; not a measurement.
{"formula": "Sc3GeTe2", "space_group": "Fddd", "property": "band gap", "method": {"name": "HSE06, without phonons or spin–orbit coupling, but for the values that name the coupling", "program": "dft", "known_error": "In our tests HSE06 closed several narrow gaps, of up to 0.3 eV, and an optical one of 0.75 eV. A zero can also be false where the real crystal has a lower symmetry."}, "notes": ["The calculation keeps the crystal's symmetry, so it could miss a gap that needs orbitals or charges to order, or atoms to pair."], "values": {"band_gap_eV": 0.0, "band_gap_with_spin_orbit_eV": 0.0}, "structure": {"origin_choice": 2, "cell": {"a": 8.202, "b": 11.561, "c": 24.369}, "sites": [["Sc", "16e", 0.3449, 0.125, 0.125], ["Sc", "32h", 0.1099, 0.3605, 0.2138], ["Ge", "16g", 0.125, 0.125, 0.0415], ["Te", "16g", 0.125, 0.125, 0.3783], ["Te", "16g", 0.125, 0.125, 0.5442]], "relaxed_in": "r²SCAN", "starting_structure": "a calculated one from the Alexandria database"}, "ground_state": {"method": "r²SCAN", "program": "dft", "energy_above_hull_meV_per_atom": 0, "band_gap_eV": 0.0, "band_gap_with_spin_orbit_eV": 0.0, "magnetic_order": "none"}, "notes_on_the_results": {"notes": ["When HSE06 is made self-consistent with spin–orbit coupling, there is still no gap."]}, "run_times": {"this_property": ["HSE06 single point with band energies (24 atoms, 32 k-points, bands at 6 k-points): 4.3 min on 32 vCPUs (AMD EPYC).", "r²SCAN+SOC single point with band energies (24 atoms, 48 k-points, with a search for the band edges over many further k-points): 86 s on 16 vCPUs (AMD EPYC).", "HSE06+SOC single point with band energies (24 atoms, 32 k-points, bands at 3 k-points): 24 min on 8 vCPUs (AMD EPYC).", "Together these used 5.8 vCPU-hours."]}}